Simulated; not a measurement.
{"formula": "CsAsSe2", "space_group": "Pbca", "property": "point defect", "of": {"defect": "P on Se's site", "site": ["Se", "8c", 0.0155, 0.6323, 0.7153]}, "method": {"name": "r²SCAN+rVV10 supercell at one k-point, searched from several starting structures in PBEsol, corrected for its size, and set against HSE06's band edges", "program": "VASP 6.6.1, with our DFT code for the band edges and the permittivity, and pydefect 0.10.1 for the correction", "known_error": "Twenty-four acceptors' levels were 0.26 eV from measured ones on average, and mostly too deep, and localised holes were up to 0.8 eV too deep; formation energies were 0.5 eV off for Schottky and Frenkel pairs, nearly all in halides, and a like calculation of neutral oxygen vacancies was 0.8 eV off."}, "notes": ["Charges from +1 to −1 were calculated, in a supercell of 64 atoms whose images lie 11.8 Å apart. There, at one mean-value k-point, away from Γ, VASP relaxed eleven defect structures with PBEsol, and then, with r²SCAN+rVV10, the best at each charge that the defect held. A relaxation stops, often at its first step in the second functional, once it is predicted to gain under 4 meV more in the first or 8 meV in the second, and that gain is counted. One that runs out of steps may have up to 50 meV left. The size correction (after Kumagai and Oba) uses a static permittivity of 6.9 to 9.1 by axis. Of two sites it is on the one that is lowest at a charge of −1, by 0.76 eV in PBEsol. Its other charges were started only there, and on another site its levels may differ.", "Only the nearest neighbours are listed, so longer bonds may be left out.", "The remaining notes are on the crystal's structure and ground state.", "A real form can lie above another if it is made at high pressure or temperature. DFT can also misrank two forms, as r²SCAN puts rutile above anatase, and hcp Co above bcc.", "The gap in r²SCAN+rVV10 is typically 20 to 30% too narrow, by our tests."], "caution": "Some of these results are doubtful; see the notes after them.", "values": {"host_band_gap_eV": 2.0, "stable_charges": [0, -1], "further_charges_may_be_stable": true, "transition_levels": [{"charges": "0/-1", "above_valence_band_eV": 0.94, "below_conduction_band_eV": 1.06, "kind": "hole localised at the defect"}], "formation_energy_with_fermi_level_at_valence_band_top_eV": {"+1": 1.64, "0": 1.46, "-1": 2.4}, "formation_energy_with_fermi_level_in_mid_gap_eV": 1.4, "growth_for_these_energies": {"favours_the_defect": "most", "chemical_potentials_from_elements_at_0_K_eV": {"P": -0.52, "Se": -0.3}, "in_equilibrium_with": ["solid CsAs₂Se₃ from the Materials Project", "solid Cs₅As₅Se₉ from the Materials Project", "solid Cs₃PSe₄ from the Materials Project"]}, "unpaired_electrons": {"0": 1, "-1": 0}, "capture_of_a_carrier": {"charge_before": 0, "captures": "electron", "zero_phonon_line_eV": 1.06, "relaxation_energy_eV": 0.45, "mean_phonon_energy_meV": 17, "huang_rhys_factor": 26.8, "classical_barrier_to_nonradiative_capture_eV": 0.2, "emission_peak_if_radiative_eV": 0.6, "emission_width_at_300_K_eV": 0.37}}, "structure": {"cell": {"a": 6.806, "b": 9.651, "c": 16.533}, "sites": [["Cs", "8c", 0.1352, 0.1953, 0.0767], ["As", "8c", 0.2379, 0.0294, 0.2847], ["Se", "8c", 0.0155, 0.6323, 0.7153], ["Se", "8c", 0.1353, 0.029, 0.4184]], "relaxed_in": "r²SCAN+rVV10", "starting_structure": "a measured one from the Crystallography Open Database"}, "ground_state": {"method": "r²SCAN+rVV10", "program": "our DFT code", "energy_above_hull_meV_per_atom": 7, "magnetic_order": "none"}, "notes_on_the_results": {"notes": ["Aligned by the mean electrostatic potential, HSE06's valence-band top lies 0.20 eV below r²SCAN+rVV10's, and its conduction-band bottom 0.25 eV above r²SCAN+rVV10's, whose gap is 1.54 eV with the supercell's settings. Unless it is said below, a deep level stays put while those edges move, so its depth changes by that edge's shift.", "At the level (0/−1) the hole is localised on and around one P (one with 2 As and 3 Cs neighbours). Its energy is taken from the orbital that it empties, in the distorted cell with that orbital filled, since r²SCAN would spread it out, and moves with the valence-band top from r²SCAN to HSE06. It isn't known whether the defect can turn positive, since no starting structure put a second hole into the first one's distortion.", "At a charge of −1, it has 2 As at 2.32 Å, where Se had 2 As at 2.45 Å. At a charge of 0 the defect has the localised hole. 48% of its orbital is on one P, with 32% in all on two Se nearby. The P's 2 bonds to As, of 2.32 Å, lengthen by between 0.00 and 0.03 Å, and its 3 bonds to Cs, of 3.63 to 3.99 Å, lengthen by between 0.08 and 0.16 Å. The P moves 0.21 Å relative to those neighbours.", "At a charge of +1 it or the atoms near it can rearrange, but the best such structure that was found misses being stable by 0.18 eV where it comes nearest: it has 2 As at 2.21 to 2.36 Å, where Se had 2 As at 2.45 Å.", "At a charge of 0 the defect can capture an electron from the conduction-band bottom, which frees 1.06 eV. The atoms then move, by 6.6 amu^½ Å in mass-weighted distance, and give 0.45 eV to phonons, so the emission peaks at 0.60 eV. Of that relaxation, 0.10 eV is the correction for the cell's size, mostly for the ions' polarisation beyond it. The motion and its forces are only those within the cell. By the forces that set off that motion, the phonons' mean energy is 17 meV, and so the Huang–Rhys factor is 27. That makes the band 0.21 eV wide at half its height in the cold, and 0.37 eV at 300 K. The two states' parabolas cross 0.20 eV up, which is the classical barrier to capture without light. Any error in HSE06's gap passes into these energies. Stiff modes rule the phonons' mean energy, so the Huang–Rhys factor is a lower bound. The electron is taken from its band's edge, though by this method it first traps itself in this crystal, by 0.20 eV, which would lower the zero-phonon line by as much. In our tests in GaN, this method's emission peaks were 0.15 to 0.9 eV too low.", "The remaining notes are on the crystal's structure and ground state.", "The crystal lies 7 meV per atom above another structure of this formula, a measured one (COD 2208447) in space group P2_1/c."]}, "run_times": {"this_property": ["Our DFT code, r²SCAN single point (32 atoms, 12 k-points): 24 s on 4 vCPUs (AMD EPYC).", "Our DFT code, r²SCAN single point (32 atoms, 40 k-points): 21 s on 16 vCPUs (AMD EPYC).", "Our DFT code, r²SCAN single point with band energies, 3 runs (32 atoms): from 23 s (12 k-points, bands at 18 k-points) to 31 s (12 k-points, bands at 39 k-points) on 16 vCPUs, summing to 80 s.", "Our DFT code, HSE06 single point with band energies (32 atoms, 6 k-points, bands at 2 k-points): 4.2 min on 32 vCPUs (Intel Xeon).", "Our DFT code, r²SCAN DFPT Γ-point phonons, permittivity and Born charges with their ground state (32 atoms, 18 k-points, further k-points of its own for the field's response): 8.1 min on 16 vCPUs (Intel Xeon).", "pydefect, finite-size charge corrections, 23 runs: 2 to 4 s each on 4 vCPUs (AMD EPYC), summing to 59 s.", "Its runs, timed or not, include those on the perfect crystal, and any on an element, but not those behind its hull of competing phases."]}}